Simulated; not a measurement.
{"formula": "Cu4FeS4", "space_group": "I-42m", "property": "magnetic moments under pressure", "method": {"name": "r²SCAN, from cells of slightly less and more volume with the shape and atoms relaxed, at 0 K", "program": "dft", "known_error": "In our tests of r²SCAN on three strongly magnetic metals, the net moment's fall with pressure was within 12% of the measured one in two of them, but three times too small in YFe₂, and in 29 crystals whose d ln m/d ln V was 1 or more, another meta-GGA found no magnetic order in half, and typically differed by a factor of two in the rest."}, "notes": ["The remaining notes are on the crystal's structure and ground state.", "r²SCAN can give a metal moments that are too large, or that the real one lacks, and can choose the wrong order."], "caution": "The crystal's structure or ground state is in some doubt; see the notes after the results.", "values": {"log_moment_slope_with_log_volume": 0.13, "hydrostatic_bulk_modulus_GPa": 85.5}, "structure": {"cell": {"a": 5.333, "c": 10.53}, "sites": [["Cu", "4c", 0, 0.5, 0], ["Cu", "4e", 0, 0, 0.2538], ["Fe", "2a", 0, 0, 0], ["S", "8i", 0.247, 0.247, 0.1255]], "relaxed_in": "r²SCAN", "starting_structure": "a calculated one from the Alexandria database"}, "ground_state": {"method": "r²SCAN", "program": "dft", "energy_above_hull_meV_per_atom": 3, "magnetic_order": "ferromagnetic"}, "notes_on_the_results": {"notes": ["With 2% less and more volume (steps of 0.02 in ln V), and the shape and atoms relaxed, in the same magnetic order, the pressure changes by +1.80 and −1.62 GPa, which is a bulk modulus of 85.5 GPa. Each 1% of volume changes a by 0.33% and c by 0.33%.", "The integral of the spin density's size, which is 0.48 μB per atom, changes by −0.25% when squeezed and by +0.27% when stretched, so d ln m/d ln V is 0.13. The net moment doesn't change.", "The remaining notes are on the crystal's structure and ground state.", "The Fe ions lie on a symmetry axis and, by a rough count from the net moment, may have their d level partly filled. Uniform strains that split it led to no clearly lower state, but no run started from a Jahn–Teller distortion that alternates from ion to ion. So r²SCAN could have missed a gap that needs such a distortion, or an order of the orbitals or charges."]}, "run_times": {"this_property": ["r²SCAN relaxation in a fixed cell, 5 runs (9 atoms, 600 k-points, spin-polarised): from 22 s (2 steps) to 31 s (4 steps) on 16 vCPUs (AMD EPYC), summing to 2.2 min."]}}